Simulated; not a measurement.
{"film": "amorphous In–W oxide (In:W = 14:1)", "defect": "an oxygen vacancy", "series": "Oxygen vacancies in amorphous In–W oxide (In:W = 14:1), from site to site", "method": "Plane-wave PAW DFT in our DFT code, at the one k-point (¼, ¼, ¼) and at the film's own fixed lattice. r²SCAN found the structures, with the middle of a smooth cutoff at 330 eV in the searches and then at 540 eV. HSE06, DD-PBE0 and HISS are single points at those structures, at 510 eV. DD-PBE0 has 1/ε∞ = 0.24 of exact exchange, by the film's calculated ε∞, and HISS is a double range-separated hybrid. An even number of electrons was relaxed without spin, and then tested for a lower magnetic state in r²SCAN, but in the hybrids' single points only at saddles with a narrow gap, and where W has about a fifth or more of r²SCAN's highest filled level. \"HSE06, relaxed\" is no single point, but has each structure converged again in HSE06. At each charge DFT relaxed starting structures about the site, and for a full shell that stayed there a learned potential proposed more. The lowest form at the site was taken, which needn't be the lowest in the cell. Where hops were searched, it then settled, step by step, into any lower minimum that it reaches with its electrons kept, either over less than 0.2 eV or, if that minimum is no hop away, by a way no higher than its lowest hop. Values are for the settled form unless they say otherwise. No search was made for single electrons on one or two W ions, which r²SCAN may not hold. A vacancy lies at that O site of the perfect film which is left over when all O are matched to those by the least movement, so it can move while trapped electrons stay on some of the same metals. An ionised one often settles at another site, and its main level then includes that move. Annealing, which wasn't done, would let an ionised one find lower sites and the glass close up further about it, and so raise its levels. Where no other start held two electrons, some moved metals or an O by 1 to 3 Å to make room for them, and how fast such a form arises is unknown. A formation energy has the Fermi level at the conduction edge, counts O from ½O₂ and H from ½H₂ at rest, and has Kumagai and Oba's correction for a charge's images. A level (q/q′) is the Fermi level at which those charges tie. Levels are counted from the same method's conduction edge in the perfect cell, with its atoms at rest, so a negative one is in the gap and a positive one in the band. That edge is at Γ, from a 2×2×2 mesh. Electrons that spread over more than a quarter of the atoms are the band's, and give no value. Atoms' shares and charges, lengths and harmonic wavenumbers are r²SCAN's. A free energy adds the ideal gas and three modes for each atom that comes or goes, and no other change in the film's vibrations or edges. To see whether the glass itself had relaxed, each full shell's form was undone, with any missing O put back in the best of up to 25 holes. A form one hop away wasn't, and may include such a gain. It's the end of one of the lowest few hops, and others may end lower. A metal counts as bonded to O and to H within 2.65 and 2.45 Å for In and 2.55 and 2.25 Å for W. A bond to O is broken or made if it passes that by 0.15 Å on both sides. Coordinates are in Å from the O, the vacant site, the H or the middle of two H.", "film's_making": "The film is modelled by 6 cubic and periodic cells of 156 atoms, with no surface and no hydrogen of their own. They're fully oxidised (In at +3, W at +6), so no cation dopes them, and they have no carriers. A learned potential cooled each from a melt, at 30 K/ps from 1,900 to 700 K, at no pressure. Its cations began mixed at random, and cells so small can't show whether they would separate. 1 more of this film's cells was dropped for beginning to crystallise. r²SCAN relaxed the cells to zero pressure, though a cube keeps a shear stress, mostly of 1 to 2 GPa, and aged them: it put a vacancy (neutral, and +2) or a proton at each O, or a hydride beside each metal atom, relaxed, undid that and relaxed again, and kept forms that were over 0.04 eV lower with no O–O or metal–metal bond. A wider search can still find lower ones. A sputtered or ALD film isn't made so, and its structure may differ.", "known_errors": "A random sample of defects was repeated, across some tens of amorphous oxides of In or Sn with various other cations. At the same structures, 34 r²SCAN levels differed in VASP by 0.03 eV, and 70 formation energies by 0.05 (root mean squares; 2 and 4% of the gap). From each method's conduction edge, 136 levels lay on average 0.53 eV higher in r²SCAN than in the RPA with G₀W₀'s edge, and 0.38 higher in HSE06 (20 and 14% of G₀W₀'s gap). DD-PBE0's and HISS's differed from the RPA's by 2 and 4% of it (root mean squares), though their gaps are 19 and 23% wider. None of those was a one-electron level, or that of a hydroxyl's own search. The following tests are of the same methods in amorphous In–Ga–Zn oxides, and not in this film. At 34 sites r²SCAN's search was repeated with twice the effort and another seed. Of their 60 forms, 49 kept their energy within 0.05 eV. Seven came out lower, by up to 0.4 eV (about 30% of r²SCAN's gap), and four higher, by up to 0.75. Forms in five compositions were relaxed again in cells eight times as large, in r²SCAN at the lower cutoff and with no new search. Some bare vacancies then gave their electrons to the band, and fell by 0.4 to 1.5 eV (30% of r²SCAN's gap or more), so the small cell can hold forms that a film wouldn't. They were all three neutral ones whose filled level lay within 0.3 eV of the conduction edge, three of 13 from there to 0.7, and seven of nine at +1 within 0.6, but none of 13 deeper forms. With electrons kept at the defect, 39 levels moved by 0.05 eV (root mean square; 4% of that gap), and 81 formation energies by 0.06, but 20 others, in which more than five atoms move over 0.5 Å, by 0.18 (15%). Where the ionised vacancy barely stays at its site, how far it settles depends on the search. ", "lab_check": "Nothing that this method gives for defects in this film has been checked against measurements. Against six measured amorphous oxides with Sn or Mg, HSE06's gaps were on average 31% too narrow, and HISS's and DD-PBE0's 12 and 15% off (root mean squares). What follows is of the same method in oxides of In, Ga and Zn alone. We found no measured thermodynamic level or formation energy of this defect in an amorphous film, so those and their trends with composition are unchecked. In crystalline ZnO, each method makes the vacancy deep, with no stable +1 charge, as is observed. Its filled level's depth there was 32% (1.0 eV) less than its absorption peak's energy in HSE06, which misses our bar of 0.8 eV, and 9 to 11% less in DD-PBE0 and HISS. With no bar set, 53 neutral vacancies' filled levels in amorphous InGaZnO₄ were compared with the mean optical depths of states in two sorts of transistor, which were put down to vacancies only by comparison with DFT. On average HSE06's were 17 and 31% too shallow, DD-PBE0's 36 and 13% too deep, and HISS's within 15%. HSE06's gap of amorphous InGaZnO₄ is 21% under measured ones, and DD-PBE0's and HISS's are 8 to 9% over.", "cell": {"atoms": "In56 W4 O96", "side_Å": 12.72, "film's_density_g/cm³": 7.04}, "site": "cell 2, site 130 (In4), an O that was chosen at random, apart from its cell's others", "that_O_in_the_perfect_film": {"its_metals_(and_how_many_O_each_has)": "In at 2.10 Å (6 O), In at 2.11 Å (5 O), In at 2.14 Å (6 O), In at 2.34 Å (6 O)", "Bader_charge_e": -1.26, "electron's_potential_energy_over_the_mean_at_O_eV": 0.08, "atoms_within_3.5_Å_xyz": "O 0.00 0.00 0.00; In -1.13 0.89 -1.53; In -1.38 0.19 1.59; In 1.30 1.66 0.39; In -0.08 -2.30 -0.43; O -0.05 -1.69 1.84; O -1.72 -1.36 -1.40; O 2.34 -0.22 1.39; O 0.09 2.57 -1.07; O -2.25 1.71 0.31; O 2.56 0.88 -1.17; O 0.42 0.55 -3.16; O 1.94 -2.69 0.00; W 1.65 -1.53 2.49; O 0.79 2.12 2.52; In 3.20 -1.19 -0.66"}, "cell's_gap_eV": {"r²SCAN": 1.27, "HSE06": 2.22, "DD-PBE0": 2.82, "HISS": 3.14, "HSE06, relaxed": 2.28}, "calculated_static_permittivity_in_the_correction": 18.3, "charges": [{"charge": "+2", "starting_structures": "27, of which 2 went to another place or bonding", "film's_change": {"furthest_move": "O by 1.36 Å", "move_over_0.5_Å": "5 O and 1 In", "bonds_broken": "5 In–O", "bonds_made": "6 In–O"}, "atoms_within_3.5_Å_xyz": "O -0.92 1.48 0.39; O -1.42 -0.99 -0.67; In -0.96 0.91 -1.63; In -1.46 -0.09 1.56; O -0.09 -1.68 1.69; In 1.05 2.17 0.42; O 2.19 -0.17 1.33; In -0.24 -2.70 -0.39; O 2.39 0.93 -1.02; O 0.39 2.60 -1.66; O 0.43 0.35 -3.19; W 1.60 -1.48 2.43; O 1.85 -2.74 -0.07; In 3.07 -1.13 -0.61", "formation_energy_eV": {"r²SCAN": 1.47, "HSE06": 1.51, "DD-PBE0": 2.07, "HISS": 2.59, "HSE06, relaxed": 1.6}, "of_which_the_images'_correction_in_r²SCAN_eV": 0.22}, {"charge": "+1", "starting_structures": "1, of which 1 gave electrons to the conduction band", "no_form": "r²SCAN found none here, and the hybrids weren't tried."}, {"charge": "0", "starting_structures": "53, of which 50 gave electrons to the conduction band and 3 went to another place or bonding", "no_form": "r²SCAN found none here, and the hybrids weren't tried."}], "level_(+2/0)_from_the_conduction_edge_eV": "None was found: in r²SCAN no starting structure held further electrons at the defect while that stayed at its site, so there it's a shallow donor.", "note_on_the_runs": "A run of rough relaxations has up to four, with the time of all and the steps of the longest.", "run_times": ["rough r²SCAN relaxations of a search, in our DFT code, 31 runs (155 to 156 atoms): 81 to 2,746 s each on 4 vCPUs (AMD EPYC, Intel Xeon).", "relaxations with a learned potential, and not DFT (155 atoms): 9 s on one shared H100.", "r²SCAN relaxation and single point, in our DFT code, 2 runs (155 to 156 atoms): 262 to 445 s each on 8 vCPUs (AMD EPYC, Intel Xeon).", "single points in HSE06, DD-PBE0, HISS, with the search for lower states, in our DFT code, 2 runs (155 to 156 atoms): 48 to 58 s each on one H100.", "HSE06 relaxation and single point, in our DFT code, 2 runs (155 to 156 atoms): 23 to 29 s each on one H100.", "the molecule O₂ in each method, in our DFT code (2 atoms): 331 s on 8 vCPUs (AMD EPYC 9755).", "r²SCAN force constants by finite differences, in our DFT code (156 atoms): 161 s on 8 vCPUs (AMD EPYC).", "single points in r²SCAN, HSE06, DD-PBE0, HISS, with the search for lower states, in our DFT code (156 atoms): 179 s on one H100.", "single points in HSE06, with the search for lower states, in our DFT code (156 atoms): 39 s on one H100."]}